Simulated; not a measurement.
{"formula": "Sr2YFe2AlO7", "space_group": "Ima2", "property": "electronic permittivity and Born charges", "method": {"name": "HSE06 perturbation theory, with the ions held, on the structure from r²SCAN+U (U = 2.5 eV on Fe), in its magnetic order", "program": "dft", "known_error": "In our tests of HSE06 on 15 magnetic insulators, beside four in which it gave no value or didn't finish, the electronic permittivity was typically 6% from the measured one, and no crystal's mean error was much over 10%, except in two compounds of Eu, whose values were 20 and 51% too high."}, "notes": ["The indices and the reflectance, at normal incidence, hold well below the gap and above the vibrations, and the polarisability is by Clausius and Mossotti's relation. A single permittivity is a mean over directions, and the single index and the reflectance follow from the mean electronic permittivity. The principal indices are listed lowest first, and the birefringence is their spread.", "Tensors have x along a and y in the plane of a and b, and a Born tensor is that of the atom at its site's listed position, with a row for each direction of the field. An element's sites are numbered in the structure's order.", "The structure's stability wasn't tested in HSE06.", "The remaining notes are on the crystal's structure and ground state.", "In our tests on oxides, the gap in r²SCAN with a U missed measured ones by 0.5 eV on average, and was about as often too wide as too narrow.", "r²SCAN+U can choose the wrong magnetic order, or give one to a crystal that really has none."], "caution": "The crystal's structure or ground state is in some doubt; see the notes after the results.", "values": {"electronic_permittivity": 3.82, "refractive_index": 1.95, "principal_refractive_indices": [1.951, 1.952, 1.96], "birefringence": 0.01, "reflectance_below_the_gap": 0.104, "electronic_polarisability_Å3_per_formula_unit": 20.1, "electronic_permittivity_tensor": [[3.81, 0, 0], [0, 3.81, 0], [0, 0, 3.84]], "born_charges_e": [{"site": "Sr", "mean": 2.58, "tensor": [[2.72, 0.01, -0.03], [-0.04, 2.52, -0.07], [-0.01, -0.04, 2.5]]}, {"site": "Y", "mean": 3.48, "tensor": [[2.95, 0.28, 0], [0.01, 3.68, 0], [0, 0, 3.81]]}, {"site": "Fe", "mean": 2.14, "tensor": [[1.09, 0.1, 0.15], [-0.17, 2.68, -0.11], [-0.36, -0.17, 2.66]]}, {"site": "Al", "mean": 2.7, "tensor": [[3.39, 0, 0], [0, 2.3, -0.01], [0, -0.08, 2.42]]}, {"site": "O1", "mean": -2.15, "tensor": [[-2.27, 0, 0], [0, -1.93, -0.4], [0, -0.42, -2.26]]}, {"site": "O2", "mean": -2.18, "tensor": [[-1.5, -0.13, 0.1], [-0.06, -2.42, -0.14], [0.32, -0.05, -2.61]]}, {"site": "O3", "mean": -2.34, "tensor": [[-1.51, 0.4, -0.36], [-0.08, -2.8, 0.31], [0.03, 0.47, -2.7]]}, {"site": "O4", "mean": -2.22, "tensor": [[-2.82, 0.39, -0.13], [0.27, -2.0, 0.01], [-0.08, -0.07, -1.83]]}]}, "structure": {"cell": {"a": 21.856, "b": 5.763, "c": 5.529}, "sites": [["Sr", "8c", 0.1558, 0.0207, 0], ["Y", "4a", 0, 0, 0.0243], ["Fe", "8c", 0.0812, 0.5049, 1.0072], ["Al", "4b", 0.25, 0.5719, 0.0086], ["O", "4b", 0.25, 0.6803, 0.3119], ["O", "8c", 0.063, 0.2017, 0.7775], ["O", "8c", 0.0724, 0.7037, 0.7208], ["O", "8c", 0.1806, 0.0693, 0.4604]], "relaxed_in": "r²SCAN+U (U = 2.5 eV on Fe)", "starting_structure": "a calculated one from the Materials Project"}, "ground_state": {"method": "r²SCAN+U", "program": "dft", "energy_above_hull_meV_per_atom": 62, "magnetic_order": "antiferromagnetic"}, "notes_on_the_results": {"notes": ["The remaining notes are on the crystal's structure and ground state.", "In a separate calculation of its elastic constants at 0 K, a strain lowered the structure's energy, so it came out mechanically unstable. These values are for it undistorted.", "The lowest calculated mixture of competing phases rests on the fitted energy of Fe, with which that metal's compounds are usually off by 0.1 eV for each of its atoms, and seldom by over 0.3. Alloys and other metal-rich compounds of Fe are left out in r²SCAN+U, and one of them might lower the mixture."]}, "run_times": {"this_property": ["HSE06 single point (26 atoms, 15 k-points, spin-polarised): 6.9 min on 16 vCPUs (Intel Xeon).", "HSE06 DFPT permittivity and Born charges with their ground state (26 atoms, 15 k-points, spin-polarised): 45 min on 32 vCPUs (Intel Xeon).", "Together these used 26 vCPU-hours."]}}